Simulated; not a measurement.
{"formula": "Mn2FeRu", "space_group": "I4/mmm", "property": "magnetic ground state among collinear orders", "method": {"name": "r²SCAN", "program": "dft", "known_error": "On metals of V to Ni other than oxides and halides in our tests, it told rightly whether a magnet has a net moment or is an antiferromagnet in 82 of 96, made strong magnets' net moments 14% too large on average, and gave moments to 13 of 22 that have no magnetic order. Its competing phases and elements may have used any of our builds. Put on one zero, their energies agreed within 0.13 meV per atom in nine of ten, but about one magnetic run in fifty ended in another state."}, "notes": ["The moments are spins alone, and a site's is that within a sphere whose radius is about 0.4 of its atom's shortest bond.", "r²SCAN puts the magnetic metals Cr, Fe and Co too low in energy beside many of their compounds, so one that has been made can seem unstable, most of all where that element is among its competing phases.", "Plain r²SCAN's moments in the antiferromagnetic metals that we tested were about right where the measured ones are large, but 1 to 2 μB too high where those are about 2 μB or less. Plain r²SCAN also gives moments, small or large, to many metals that have no magnetic order.", "r²SCAN's large moments on Mn made several metals' volumes over 5% too large in our tests."], "caution": "Some of these results are doubtful; see the notes after them.", "structure": {"cell": {"a": 3.676, "c": 7.714}, "sites": [["Mn", "4d", 0, 0.5, 0.25], ["Fe", "2a", 0, 0, 0], ["Ru", "2b", 0, 0, 0.5]], "relaxed_in": "r²SCAN", "starting_structure": "a calculated one from the Alexandria database"}, "values": {"magnetic_order": "antiferromagnetic", "kind_of_order_is_decided_in_this_method": true, "net_moment_μB_per_formula_unit": 0.0, "site_moments_μB": {"Mn": [3.43, -3.43], "Fe": [2.65, -2.65], "Ru": [0.31, -0.31]}, "list_of_orders": [{"order": "the ground state's order (spins opposed in all of the Mn–Mn pairs at 2.60 Å, half of the Fe–Mn pairs at 2.66 Å and none of the Mn–Mn pairs at 3.86 Å)", "energy_meV_per_magnetic_atom": -343}, {"order": "spins opposed in all of the Mn–Mn pairs at 2.60 Å, half of the Fe–Mn pairs at 2.66 Å and all of the Mn–Mn pairs at 3.86 Å", "energy_meV_per_magnetic_atom": -264}, {"order": "spins opposed in none of the Mn–Mn pairs at 2.60 Å, half of the Fe–Mn pairs at 2.66 Å and all of the Mn–Mn pairs at 3.86 Å", "energy_meV_per_magnetic_atom": -231}, {"order": "Fe opposed to Mn (spins opposed in none of the Mn–Mn pairs at 2.60 Å, all of the Fe–Mn pairs at 2.66 Å and none of the Mn–Mn pairs at 3.86 Å)", "energy_meV_per_magnetic_atom": -183}, {"order": "parallel spins", "energy_meV_per_magnetic_atom": 0}]}, "ground_state": {"method": "r²SCAN", "program": "dft", "energy_above_hull_meV_per_atom": 76}, "notes_on_the_results": {"notes": ["By their coarse meshes of k-points, the list's energies can be several meV off.", "Spins are opposed in all of the Mn–Mn pairs at 2.60 Å and in half of the Fe–Mn pairs at 2.66 Å. The spins form alternating (100) layers, 1.8 Å apart.", "This is the lowest state found from 20 collinear starts. The list's distances and energies, per Mn or Fe atom, are from rougher runs with fewer k-points, on one structure close to the final one. With the two compared states relaxed and with the full k-points, this state lies 254 meV per Mn or Fe atom below parallel spins. The list leaves out further states, from −162 up.", "A start with parallel spins that is relaxed from this order's structure ends 221 meV per Mn or Fe atom above it. So the larger difference holds a change of structure, and isn't only a coupling of the spins.", "In its magnetic order, a distortion strains the crystal by up to 2.7%, which is averaged out in the structure that is given."]}}